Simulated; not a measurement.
{"formula": "FeCo", "space_group": "P-3m1", "property": "electric field gradients and quadrupole couplings", "method": {"name": "r²SCAN", "program": "dft", "known_error": "In our tests on 74 crystals, none a known magnet or with a U, 83 quadrupole couplings lay typically 10% from the measured ones, but small ones can be far off, and in four salts with nearly degenerate d orbitals Fe's Mössbauer splittings were mostly 1.6 to 3 times too large."}, "notes": ["The gradients are for atoms at rest. Vzz is the tensor's principal value of largest size. A coupling is the size of eQVzz/h, for the isotope's tabulated quadrupole moment Q (Stone, IAEA, INDC(NDS)-0833, 2021). A site's number counts its element's sites in the structure's order.", "The gradients are those of the magnetic state, whose order, uneven filling of the orbitals or slight distortion can give a site a gradient or an asymmetry that the structure's symmetry forbids. Where it makes a site's atoms differ, the largest is given. An NQR line leaves out the hyperfine field of that order, which would split it.", "The remaining notes are on the crystal's structure and ground state.", "r²SCAN puts the magnetic metals Cr, Fe and Co too low in energy beside many of their compounds, so one that has been made can seem unstable, most of all where that element is among its competing phases.", "r²SCAN can give a metal moments that are too large, or that the real one lacks, and can choose the wrong order."], "caution": "Some of these results are doubtful; see the notes after them.", "structure": {"cell": {"a": 4.004, "c": 9.836}, "sites": [["Fe", "2c", 0, 0, 0.1254], ["Fe", "2d", "1/3", "2/3", 0.2901], ["Fe", "2d", "1/3", "2/3", 0.5457], ["Co", "2c", 0, 0, 0.3748], ["Co", "2d", "1/3", "2/3", 0.0436], ["Co", "2d", "1/3", "2/3", 0.7924]], "relaxed_in": "r²SCAN", "starting_structure": "a calculated one from the Alexandria database"}, "values": {"sites": {"Fe1": {"Vzz_1e21_V_per_m2": -0.88, "asymmetry": 0.0}, "Fe2": {"Vzz_1e21_V_per_m2": -0.98, "asymmetry": 0.0}, "Fe3": {"Vzz_1e21_V_per_m2": 0.35, "asymmetry": 0.0}, "Co1": {"Vzz_1e21_V_per_m2": 1.1, "asymmetry": 0.0, "Vzz_axis": "along c (along its bonds to Co and Fe)", "isotope": "59Co", "quadrupole_coupling_size_MHz": 11.1, "highest_NQR_line_MHz": 2.39}, "Co2": {"Vzz_1e21_V_per_m2": 0.66, "asymmetry": 0.0, "Vzz_axis": "along c (along its bonds to Co and Fe)", "isotope": "59Co", "quadrupole_coupling_size_MHz": 6.75, "highest_NQR_line_MHz": 1.45}, "Co3": {"Vzz_1e21_V_per_m2": 0.69, "asymmetry": 0.0, "Vzz_axis": "along c (along its bonds to Co and Fe)", "isotope": "59Co", "quadrupole_coupling_size_MHz": 7.0, "highest_NQR_line_MHz": 1.5}}}, "ground_state": {"method": "r²SCAN", "program": "dft", "energy_above_hull_meV_per_atom": 53, "magnetic_order": "ferromagnetic"}, "notes_on_the_results": {"notes": ["By Löwdin's projections, Co1's d orbitals hold 7.75 electrons, and dxy + dx²−y² − (dxz + dyz)/2 − dz² is +0.04, with z along the axis of Vzz; Co2's d orbitals hold 7.74 electrons, and dxy + dx²−y² − (dxz + dyz)/2 − dz² is +0.03, with z along the axis of Vzz; Co3's d orbitals hold 7.78 electrons, and dxy + dx²−y² − (dxz + dyz)/2 − dz² is +0.02, with z along the axis of Vzz. These counts move charge from anions to cations, so they compare only between sites with like neighbours, and to about 0.03 electron. A positive imbalance makes Vzz more positive, but uneven p orbitals, which aren't counted, often outweigh it.", "At Fe1, Fe2 and Fe3, a coarser mesh of k-points may change the gradient by up to a quarter, or by 0.04 × 10²¹ V/m² where it is small.", "The remaining notes are on the crystal's structure and ground state.", "The crystal lies 53 meV per atom above another structure of this formula, a measured one (COD 9004229) in space group Pm-3m."]}, "run_times": {"this_property": ["r²SCAN single point with electric field gradients, 2 runs (12 atoms, spin-polarised): 55 s (576 k-points) and 2.2 min (1,701 k-points) on 16 vCPUs (Intel Xeon).", "r²SCAN single point (12 atoms, 576 k-points, spin-polarised): 52 s on 16 vCPUs (Intel Xeon).", "Together these used 64 vCPU-minutes."]}}